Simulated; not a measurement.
{"formula": "Nb3Sb", "space_group": "Pm-3n", "property": "orbital make-up of the electronic states", "method": {"name": "r²SCAN, with Löwdin's projections of the states", "program": "our DFT code", "known_error": "In our tests on 61 crystals, our DFT code and VASP agreed within 0.05 eV on a centre and 1 point on a share nine times in ten, but another choice of orbitals often changes a share by 10 to 60% of itself, and typically moves a centre by 0.1 eV, or by 0.3 for an early metal's d and 0.7 for a metal's p."}, "notes": ["Our DFT code projects the states on free atoms' orbitals, made orthogonal by Löwdin's method, and our own script averages over energy, so counts and shares are approximate.", "A shell's centre is the mean energy of the middle 80% of its filled states, over all its element's atoms, and its marks are the means around their 10% and 90% points. Its count includes its share of the bonds, so a formally empty shell has one too.", "Energies are from the Fermi level, and states are counted down to −17 eV. A shell may have gaps between its marks, so its centre is a mean and needn't be a level. Weight in a distant band can pull a mark far out, and the centre too.", "Densities of states are of both spins, and are converged to about 5%, except beside narrow peaks and in dips. Those at the Fermi level are averaged over about 0.1 eV, so beside a steep edge they take in its tail.", "The rest of the states lies in shells that aren't named, such as most elements' outer s, or in no orbital, as between the atoms. Most metals' empty p shells aren't projected on, so their neighbours' counts and shares take in part of that weight.", "These states are calculated without spin–orbit coupling, which would split Sb 5p."], "structure": {"cell": {"a": 5.281}, "sites": [["Nb", "6c", 0.25, 0, 0.5], ["Sb", "2a", 0, 0, 0]], "relaxed_in": "r²SCAN", "starting_structure": "a measured one from the Crystallography Open Database"}, "values": {"filled_shells": {"Nb 4d": {"electrons_per_atom": 4.4, "centre_eV": -1.88, "lower_mark_eV": -4.7, "upper_mark_eV": -0.4}, "Sb 5s": {"electrons_per_atom": 1.3, "centre_eV": -10.59, "lower_mark_eV": -11.0, "upper_mark_eV": -8.3}, "Sb 5p": {"electrons_per_atom": 3.3, "centre_eV": -4.19, "lower_mark_eV": -5.5, "upper_mark_eV": -1.7}}, "states_at_the_fermi_level_per_eV_per_atom": 0.33, "mean_states_per_eV_per_atom_in_ranges_from_the_fermi_level": {"−1.5 to 0 eV": 1.07, "−0.3 to 0 eV": 1.02, "0 to 0.3 eV": 0.24, "0 to 1.5 eV": 0.43}, "shares_at_the_fermi_level_percent": {"Nb 4d": 92, "Sb 5p": 2, "the rest": 6}, "states_at_the_fermi_level_per_eV_per_atom_of_its_element": {"Nb 4d": 0.41, "Sb 5s": 0.006, "Sb 5p": 0.025}}, "ground_state": {"method": "r²SCAN", "program": "our DFT code", "energy_above_hull_meV_per_atom": 0, "magnetic_order": "none"}, "notes_on_the_results": {"notes": ["Within 1.5 eV of the Fermi level the density of states, per eV and atom and averaged over about 0.1 eV, is highest (1.44) at −0.45 eV. It stays above half of that from −1.13 to −0.08 eV. Within 1.5 eV of the Fermi level it is lowest (0.23) at +0.15 eV."]}, "run_times": {"this_property": ["Our DFT code, r²SCAN single point with density of states (8 atoms, 7×7×7 k-mesh, 13×13×13 k-mesh for the density of states): 14 s on 4 vCPUs (AMD EPYC)."]}}